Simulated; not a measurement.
{"material": "amorphous Al₃₅Ti₇Te₅₈ oxide", "nominal_atomic_percent": {"Al": 12.39, "O": 64.6, "Te": 20.53, "Ti": 2.48}, "how_its_cells_were_made": "The learned potential PET-MAD-S 1.6 cooled 6 melts of about 98 atoms (starting temperature 2900 to 3400 K) at 64 to 75 K/ps, with its pressure corrected to DFT's, to 45% of their starting temperature, and then to 300 K in a few ps. VASP, in r²SCAN+rVV10 without spin, then relaxed each glass's atoms and volume at 0 K. Springs kept the hot anions from pairing. So fast a quench leaves more disorder than a real glass has, and the composition may really crystallise or unmix.", "cell": "Number 3 of 6. One cell's values scatter about the glass's.", "atoms_in_the_cell": {"Al": 12, "O": 64, "Te": 20, "Ti": 3}, "structure": {"method": "A learned potential's quench, last relaxed in r²SCAN+rVV10 by our DFT code.", "cubic_cell_side_angstrom": 11.208, "positions_angstrom": {"Al": [[4.42, 5.62, 1.66], [10.08, 8.44, 6.69], [4.36, 2.52, 0.16], [0.6, 9.81, 1.83], [6.34, 7.61, 2.08], [1.43, 1.62, 0.85], [2.94, 8.99, 5.24], [6.18, 4.93, 11.04], [3.2, 8.55, 2.29], [3.25, 0.08, 2.27], [8.61, 3.08, 0.49], [0.39, 4.3, 1.16]], "O": [[3.47, 10.18, 9.19], [7.6, 3.35, 2.1], [10.83, 1.12, 8.16], [5.89, 1.66, 0.02], [5.17, 0.91, 5.09], [7.3, 1.0, 8.92], [10.59, 9.93, 0.55], [7.59, 4.02, 10.56], [4.05, 7.76, 10.43], [5.62, 5.67, 9.53], [7.46, 0.89, 3.44], [7.43, 2.03, 6.45], [6.51, 6.69, 3.76], [9.79, 3.0, 10.05], [6.18, 8.79, 0.71], [8.61, 8.77, 10.27], [2.44, 4.01, 5.22], [8.93, 6.23, 10.31], [0.56, 0.96, 10.54], [3.99, 4.61, 3.05], [3.2, 1.53, 0.96], [5.17, 3.78, 5.29], [2.55, 5.88, 9.41], [1.45, 0.07, 1.81], [1.75, 2.79, 8.1], [8.61, 8.88, 7.55], [8.39, 4.83, 7.79], [0.73, 2.7, 2.08], [6.14, 6.08, 1.14], [3.82, 2.96, 9.78], [0.66, 9.55, 9.4], [8.31, 7.55, 1.74], [2.8, 5.81, 0.9], [1.14, 3.25, 10.97], [9.92, 7.73, 5.11], [4.83, 1.73, 7.62], [0.95, 0.96, 5.54], [10.94, 10.0, 6.71], [3.22, 10.64, 6.0], [10.94, 4.89, 5.64], [4.43, 7.35, 2.35], [6.29, 6.24, 6.45], [10.76, 7.07, 7.6], [9.83, 3.11, 3.81], [8.56, 10.3, 5.14], [4.87, 4.09, 0.67], [10.99, 4.52, 8.56], [1.51, 8.25, 1.78], [0.34, 5.8, 0.14], [0.63, 4.99, 2.91], [1.6, 7.77, 4.74], [10.9, 9.42, 3.29], [2.32, 8.61, 7.09], [5.07, 0.25, 2.39], [3.03, 9.75, 3.54], [7.8, 4.29, 4.96], [9.79, 4.17, 1.27], [6.18, 9.02, 8.86], [6.66, 9.15, 3.37], [4.5, 8.1, 5.33], [8.55, 1.3, 0.36], [3.55, 9.78, 1.03], [2.98, 1.36, 3.63], [3.97, 4.81, 7.58]], "Te": [[8.68, 4.48, 3.14], [3.89, 5.11, 4.83], [10.5, 0.59, 6.35], [7.12, 0.4, 10.73], [8.19, 10.29, 3.36], [6.78, 4.28, 6.52], [6.35, 7.83, 5.22], [0.01, 7.59, 3.75], [0.6, 5.56, 7.13], [9.5, 7.56, 0.34], [5.73, 1.66, 3.39], [7.62, 7.88, 8.78], [2.06, 10.22, 8.01], [10.57, 10.78, 10.04], [1.84, 6.9, 10.98], [4.83, 9.47, 10.79], [3.09, 1.24, 5.47], [4.2, 6.48, 8.61], [0.57, 3.44, 3.97], [6.36, 0.72, 7.14]], "Ti": [[0.37, 2.74, 9.38], [9.1, 4.61, 9.36], [3.55, 3.07, 8.12]]}}, "density": {"method": "The volume that VASP's r²SCAN+rVV10 gave after the learned potential's quench.", "known_error": "It was 4% from the measured density (root mean square) in 45 oxide glasses and dense films.", "g_per_cm3": 4.77}, "thermal_conductivity": {"method": "Calculated by the harmonic theory of Allen and Feldman, in r²SCAN+rVV10 without spin, by our plane-wave PAW DFT code. That relaxed the cell's atoms again at its volume, to 0.003 eV/Å, and found its force constants by perturbation theory, at 500 eV and Γ. They were interpolated to 4×4×4 wavevectors, with the long-ranged forces of the Born charges. A mode's diffusivity sums its couplings to the others by the heat flux, and we gave that sum's delta function a Gaussian's standard deviation of 1.1 meV, which is four spacings of the lower half of the modes. The modes have Bose–Einstein statistics, and the structure is frozen at every temperature. Anharmonicity, the long free paths of sound waves, any electrons' heat and a film's interfaces are left out.", "known_error": "It usually reads low, and it failed its check on films. For about 55 bulk oxide glasses at room temperature, it gave a median 0.8 of the measured value, and 0.65 to 1.1 for eight in ten. About a quarter of those were measured as diffusivities, which we multiplied by our own heat capacities. For 19 oxide and nitride films the median was 0.8 too, but that range was 0.5 to 1.6, and it predicted the changes between one laboratory's films no better than assuming none. In–Zn and In–Ga–Zn oxides read 0.45 to 0.75, and no oxide of Hf or Zr could be checked. Other temperatures are nearly unchecked, and the cold values can be much lower still, as Si₃N₄'s was at 100 K.", "at_300_k_w_per_m_k": 0.594, "along_x_y_and_z_at_300_k_w_per_m_k": [0.586, 0.543, 0.652], "by_temperature_w_per_m_k": {"100 K": 0.317, "150 K": 0.423, "200 K": 0.498, "250 K": 0.553, "300 K": 0.594, "400 K": 0.646, "500 K": 0.677, "600 K": 0.696}}, "dielectric_response": {"method": "Perturbation theory in r²SCAN+rVV10 by our DFT code, on a shifted 2×2×2 mesh, with the ions' part from the harmonic modes at Γ. One soft mode can dominate that part in a cell.", "known_error": "These weren't themselves checked against measurements. In 356 oxide cells both constants were a median 2% above those of a method in VASP, whose static constant erred by about 25% against measured oxides. That one was 1.6 to 1.8 times too high for five of nine films with much La or Zr, and only 0.4 to 0.6 of the four highest measured constants, those of Nb₂O₅, SrTa₂O₆, LaLuO₃ and a bismuth borate.", "electronic_dielectric_constant": 4.02, "static_dielectric_constant": 14.7, "mean_born_charges_e": {"Al": 3.16, "O": -2.07, "Te": 4.03, "Ti": 4.62}}, "run_times": ["r²SCAN+rVV10 relaxation, perturbation theory with a field and Allen–Feldman sums in our DFT code (99 atoms): 628 s on 16 vCPUs (AMD EPYC)."]}